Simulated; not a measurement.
{"formula": "C12H8AgN2O4", "space_group": "P2_1/c", "property": "relaxed structure and formation energy", "method": {"name": "r²SCAN+rVV10", "program": "dft", "known_error": "On molecular and organic crystals with hydrogen in our tests, none with a Hubbard U, it put 14 formation energies 0.1 eV per atom below their measured enthalpies, and made volumes 5% too small, on average. Its competing phases and elements may have used one too. Put on one zero, their energies agreed within 0.13 meV per atom in nine of ten, but about one magnetic run in fifty ended in another state."}, "notes": ["The hull is built from a list of measured and predicted phases of these elements, in the same method. Most of those were relaxed by a learned potential and then loosely by DFT, which in a few left the potential's cell as it was.", "In our tests the cohesive energies of 22 transition metals missed by 0.4 eV per atom on average, and a compound carries its elements' errors in proportion.", "The formation energy leaves out zero-point energy, which matters with so much hydrogen.", "An organic compound can lie far above the hull and still keep, since its bonds change only over high barriers.", "The groups are judged by their atoms' distances, and leave out bonds to metals.", "A label such as C1 counts that element's sites, in the structure's order.", "The formation energy is relative to fcc Ag, graphite, O₂ molecules, N₂ molecules and H₂ molecules.", "Our list of phases has no other structure of this formula, so none was compared.", "Without a U, the gap in r²SCAN+rVV10 of a compound with moments on an open d shell can be several times too narrow.", "r²SCAN+rVV10 can choose the wrong magnetic order, or give one to a crystal that really has none."], "structure": {"cell": {"a": 4.938, "b": 7.664, "c": 14.468, "beta": 102.93}, "sites": [["Ag", "2a", 0, 0, 0], ["C", "4e", 0.1532, 0.1863, 0.8294], ["C", "4e", 0.1776, 0.1906, 0.1731], ["C", "4e", 0.2949, 0.2092, 0.2777], ["C", "4e", 0.3806, 0.6447, 0.0772], ["C", "4e", 0.4672, 0.2481, 0.9695], ["C", "4e", 0.4678, 0.6221, 0.1743], ["O", "4e", 0.0077, 0.7094, 0.8676], ["O", "4e", 0.2792, 0.0632, 0.134], ["N", "4e", 0.2372, 0.1657, 0.9231], ["H", "4e", 0.0356, 0.6205, 0.7057], ["H", "4e", 0.1965, 0.5811, 0.0366], ["H", "4e", 0.3539, 0.5389, 0.2127], ["H", "4e", 0.4707, 0.7274, 0.4547]], "relaxed_in": "r²SCAN+rVV10", "before_relaxation": {"source": "a measured one from the Crystallography Open Database", "space_group": "P2_1/c", "cell": {"a": 5.016, "b": 8.037, "c": 14.308, "beta": 101.92}, "sites": [["Ag", "2a", 0, 0, 0], ["C", "4e", 0.1401, 0.1879, 0.8294], ["C", "4e", 0.1672, 0.181, 0.1722], ["C", "4e", 0.2743, 0.207, 0.2792], ["C", "4e", 0.4, 0.6486, 0.0793], ["C", "4e", 0.4659, 0.2463, 0.971], ["C", "4e", 0.4961, 0.6253, 0.1753], ["O", "4e", 0.0138, 0.7183, 0.8681], ["O", "4e", 0.2688, 0.0632, 0.1351], ["N", "4e", 0.2361, 0.1646, 0.9253], ["H", "4e", 0.0108, 0.6342, 0.7006], ["H", "4e", 0.2489, 0.595, 0.0492], ["H", "4e", 0.4082, 0.5564, 0.2083], ["H", "4e", 0.471, 0.731, 0.466]]}}, "values": {"formation_energy_eV_per_atom": -0.227, "energy_above_hull_meV_per_atom": 279, "cohesive_energy_eV_per_atom": 5.24, "band_gap_eV": 0.96, "gap_is_direct": false, "least_direct_gap_eV": 0.98, "density_g_per_cm3": 2.19, "volume_Å3_per_atom": 9.88, "magnetic_order": "antiferromagnetic", "kind_of_order_is_decided_in_this_method": true, "net_moment_μB_per_formula_unit": 0.0, "covalent_groups_of_non_metals_per_formula_unit": {"C6H4NO2": 2}, "dimensions_of_bonding": 2, "is_polar": false, "nearest_neighbours_Å": {"C–H": 1.08, "C–O": 1.24, "C–N": 1.33, "C–C": 1.39, "Ag–O": 2.17}, "neighbours": {"Ag": "2 O at 2.17 Å and 2 N at 2.19 Å [AgO₂N₂ square]", "C1 and C5": "1 H at 1.08 Å, 1 N at 1.33 to 1.34 Å and 1 C at 1.39 Å (N–C–C 122°)", "C2": "2 O at 1.24 and 1.29 Å (126° apart) and 1 C at 1.50 Å", "C3": "3 C (2 at 1.39 and 1 at 1.50 Å)", "C4 and C6": "1 H at 1.08 Å and 2 C at 1.39 Å (C–C–C 119°)", "O1": "1 C at 1.24 Å", "O2": "1 C at 1.29 Å and 1 Ag at 2.17 Å (C–O–Ag 109°)", "N": "2 C at 1.33 and 1.34 Å (119° apart) and 1 Ag at 2.19 Å", "H1, H2, H3 and H4": "1 C at 1.08 Å"}, "lowest_mixture_of_other_formulas": [{"formula": "C", "share_of_atoms": 0.389}, {"formula": "NH4HCO3", "space_group": "Pccn", "share_of_atoms": 0.37, "formation_energy_eV_per_atom": -0.965, "structure_is_from": "the Materials Project"}, {"formula": "NH4CH2O2N", "space_group": "Ibam", "share_of_atoms": 0.204, "formation_energy_eV_per_atom": -0.731, "structure_is_from": "the Materials Project"}, {"formula": "Ag", "share_of_atoms": 0.037}], "energy_above_that_mixture_meV_per_atom": 279}, "measured": ["Measured at 295 K: a = 5.016 Å, b = 8.037 Å, c = 14.308 Å and β = 101.92° (Inorganic Chemistry, 2012; COD 4328446). The relaxed volume is 5.4% smaller. In the measured cell, the relaxed fractional coordinates put every atom but H within 0.15 Å of its measured place, and every H within 0.33 Å. A measured place of H is often rough, above all where it was found with X-rays, which hardly see H and put it too near the atom that it is bonded to."], "notes_on_the_results": {"notes": ["DFT reaches this structure both by itself and after a learned potential has taken the relaxation's first steps. No distortion of lower symmetry was looked for, except any that an order of spins or orbitals brings, so the crystal may be unstable against one.", "Its volume ends 5% smaller than in the measured structure from which it began. The calculation leaves out thermal and zero-point expansion.", "The strongest bonds, judged by their lengths, form layers, and the shortest contact between those is H–H at 2.35 Å. Between atoms other than H it is C–O at 3.11 Å.", "The band gap is indirect, from the zone-boundary point k = (0, 0.5, 0) to a point near k = (0.24, 0.37, −0.52). The least direct gap lies at a point near k = (0.2, 0.21, −0.48). Here k is in the reciprocal axes of the conventional cell."]}, "run_times": {"relaxation_and_ground_state": ["The learned potential PET-MAD, first guess at the structure, which DFT may not use (54 atoms): 32 s on 4 vCPUs (AMD EPYC).", "r²SCAN+rVV10 single point, 17 runs: from 8 s (54 atoms, 30 k-points, light settings) to 52 s (108 atoms, 18 k-points, spin-polarised, light settings) on 16 vCPUs (AMD EPYC), summing to 6.7 min.", "r²SCAN+rVV10 relaxation, 5 runs (54 atoms, spin-polarised): from 28 s (36 k-points, 2 steps) to 78 s (36 k-points, 14 steps) on 16 vCPUs (AMD EPYC), summing to 3.7 min.", "r²SCAN+rVV10 single point with band energies, 2 runs (54 atoms, 72 k-points, spin-polarised): 76 s (bands at 130 k-points) and 2.0 min (bands at 159 k-points) on 16 vCPUs (AMD EPYC).", "Together these used 3.7 vCPU-hours."]}}